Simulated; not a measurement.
{"formula": "Y2NiAg", "space_group": "P2_1/m", "property": "optical response and colour of a metal", "method": {"name": "r²SCAN", "program": "dft", "known_error": "In our tests on 21 metals, its reflectance near 633 nm missed the measured one by 4 percentage points in the median, but by 19 to 28 in copper, TiN and AuAl₂, and in an earlier test by 38 in VN."}, "notes": ["The spectrum is that of independent particles, without local fields or spin–orbit coupling. The free electrons' damping isn't calculated, but taken as 0.1 eV. The transitions between bands are smeared by 0.1 eV, and their lifetimes, which would smooth peaks and dips, are left out.", "A reflectance is a flat surface's at normal incidence, and the colour is that of its mirror reflection in daylight. They and ε are means over polarisations. The film is free-standing and has that mean ε, and the sunlight is AM1.5G. The sphere is far smaller than the wavelength, and a value for a range is a mean over photon energy.", "r²SCAN puts the filled d bands of Ag too high, so any transitions from them begin too low, in a true metal by some tenths of an eV.", "The lowest plasmon is taken as the first energy at which ε₁ rises through zero with an ε₂ under 2, or under 5 if that zero is sharp. The strongest peak of energy loss can lie far higher. Over 8 eV ε₁ often grazes zero, so the plasmon can be many eV wide, and another zero could have counted. Its energy hasn't been tested against measurement."], "structure": {"cell": {"a": 5.617, "b": 4.499, "c": 7.563, "beta": 110.88}, "sites": [["Y", "2e", 0.2352, 0.25, 0.4251], ["Y", "2e", 0.2087, 0.25, 0.9351], ["Ni", "2e", 0.6506, 0.25, 0.7891], ["Ag", "2e", 0.6631, 0.25, 0.2855]], "relaxed_in": "r²SCAN", "starting_structure": "a guess, made by putting other elements into a known structure and scaling its cell"}, "values": {"unscreened_plasma_energy_of_free_electrons_eV": 3.69, "least_unscreened_plasma_energy_over_polarisations_eV": 2.9, "polarisation_of_plasmon_and_onset": "in the direction in which the crystal conducts best", "lowest_plasmon_eV": 11.86, "interband_onset_eV": null, "reflectance_percent": {"450 nm": 52, "550 nm": 57, "633 nm": 58, "650 nm": 58}, "permittivity_at_633_nm": {"ε1": -5.7, "ε2": 17}, "interband_ε2": {"0.5 eV": 57, "0.75 eV": 55, "1 eV": 34, "1.25 eV": 26, "1.5 eV": 18, "2 eV": 17, "3 eV": 9.1, "5 eV": 4.5}, "plasmonic_quality_−ε1/ε2_at_633_nm": 0.33, "colour_CIELAB": {"L*": 80, "a*": 0, "b*": 4, "C*": 4}, "sunlight_absorbed_by_an_opaque_piece_percent": 38, "daylight_through_a_10_nm_film_percent": 30, "width_of_hyperbolic_range_eV": 0.0, "absorption_of_a_small_sphere_in_water_um2_per_um3": {"400 to 700 nm": 22, "700 to 1350 nm": 6.4}, "mean_interband_ε2_from_800_to_2500_nm": 37}, "ground_state": {"method": "r²SCAN", "program": "dft", "energy_above_hull_meV_per_atom": 44, "magnetic_order": "none"}, "notes_on_the_results": {"notes": ["The free electrons' plasma energy is 3.69 eV (4.3 along b, 3.8 at 5° from c and 2.9 nearly perpendicular to the bc plane). The plasmon is given for light polarised in the direction in which the crystal conducts best. That polarisation's ε₁ first rises through zero at 3.67 eV, but with an ε₂ of 5.9 that is too damped to count as a plasmon. The lowest zero that is sharp, or has little loss, is the plasmon at 11.86 eV.", "For light polarised in the direction in which the crystal conducts best, the ε₂ of the transitions between bands is already over 1 at 0.3 eV, the lowest energy that is looked at, so no onset is given. A clear window, in which it stays under 1 just above the plasmon, is looked for only where the plasmon lies under 5 eV.", "At 633 nm, by axis, ε is −7.9 + 20i nearly perpendicular to the ab plane, −6.7 + 19i at 8° from a and −2.5 + 14i along b. Depending on the polarisation, the reflectance runs from 51 to 62%, a contrast of 11 points.", "The absorption of a small sphere of it in water has no strong, clear peak between 0.5 and 5 eV, but rises to 87 μm² per μm³ by 5 eV. The sphere's plasmon needs ε₁ near −3.5 and a small ε₂.", "From 5.96 eV to 6.86 eV, ε₁ is negative for one polarisation and positive for another, and that is the widest of several such stretches. But to count as hyperbolic it has to be larger in size than ε₂ in both, and no such range is 0.05 eV wide. Within that stretch it comes nearest at 6.34 eV, where ε is −1.1 + 3.8i at 48° from c and 1.1 + 4.0i along b."]}, "run_times": {"this_property": ["r²SCAN single point with independent-particle optics (8 atoms, 324 k-points, 141 bands, k·p interpolation between the k-points): 2.3 min on 4 vCPUs (Intel Xeon)."]}}